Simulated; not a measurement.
{"material": "amorphous SiO₂/largely crystalline HfO₂ with an oxide layer of 75% Al and 25% Ba", "family": "dipole layers between amorphous silica and largely crystalline hafnia", "design": {"dopant": "Ba", "codopant": "Al", "share": 75}, "added_cations_1e14_per_cm2": {"Al": 5.44, "Ba": 1.81}, "method": "Learned potentials made this structure. NEP89 quenched the two films, and PET-MAD relaxed them, and then, with every mass set to 25 u, melted the middle of the stack at 5000 K, held it at 3200 K for 4.5 ps, cooled it to 1400 K in 9 ps and then to 100 K, and relaxed it. r²SCAN at 500 eV (PAW, Γ point, dipole correction) then relaxed it for up to 12 steps, towards 0.12 eV/Å. Atoms tagged 0 stayed where the potentials put them, and those tagged 2 moved as one body. The undoped stacks' and crystalline oxides' values were calculated beforehand in the DFT code, with the same PAW files. A threshold shift is the vacuum step of a blank, which is the same stack with a layer of HfO₂, less this stack's.", "check_against_measurements": "This method missed its check: for six elements, differences between mean shifts were 0.32 V off, where 0.25 was allowed and predicting no change gives 0.44. That supports a large change's direction, and not its size. The other quantities are unchecked. Measured with Al alone, in other stacks: +40 mV for each 10¹⁴/cm² (Suarez-Segovia et al., IEEE Electron Device Letters), and +0.12 V for 0.56 nm of its oxide (Zheng et al., IEEE Transactions on Electron Devices, 2022). No measured shift was compared for Ba.", "limits": "There is no silicon channel, gate metal or fixed charge, and the layer was put at the interface by hand. The potentials have no explicit long-range electrostatics. PET-MAD's energies favour large dipoles more than r²SCAN's do, so it probably exaggerates differences between layers. The slab's free faces can set its gap. The melt's height is fixed by an assumed volume for each oxide, which the added thickness mostly repeats.", "note": "This is one small glass. Its step scatters from glass to glass by 0.6 to 1.2 V, depending on the layer, so only the mean of many is a prediction. A state's shares are as the DFT code divides it among the atoms, and another division would give other shares.", "zero_of_the_shifts": "The blank only adds HfO₂ to HfO₂, which should shift nothing, yet its vacuum step lies 0.26 ± 0.05 V from that of the stack with no layer, for an unknown cause. So the zero of these shifts is unsure by about that much, and those from the blank were mostly more negative than the measured ones.", "threshold_shift_of_all_cells_V": {"mean": -0.43, "standard_error": 0.08, "cells": 127, "mean_from_the_stack_with_no_layer": -0.165}, "r2SCAN": {"vacuum_step_hafnia_less_silica_eV": 1.107, "slab_gap_eV": 3.145, "highest_filled_state_shares": {"O": 0.96, "Si": 0.0, "Hf": 0.04, "Al": 0.0, "Ba": 0.0}, "lowest_empty_state_shares": {"O": 0.72, "Si": 0.24, "Hf": 0.01, "Al": 0.02, "Ba": 0.01}, "threshold_shift_V": -3.013, "largest_force_left_eV_per_angstrom": 0.091, "dopants": {"Al": {"effective_coordination_number": 4.03, "oxygen_bond_angstrom": 1.774, "share_of_its_oxygens_on_Si": 0.29, "share_of_its_oxygens_on_Hf": 0.71}, "Ba": {"effective_coordination_number": 5.12, "oxygen_bond_angstrom": 2.604, "share_of_its_oxygens_on_Si": 0.18, "share_of_its_oxygens_on_Hf": 0.82}}, "Si_O_Si_bridges": 43, "oxygens_on_one_Si": 9, "O_O_bonds": 0}, "structure_from_the_learned_potentials": {"cell_angstrom": [10.5, 10.5, 29.0], "elements": "O O O O O Si O Si O O O O Si O Si O Si O Si O O O O Si O Si Si Si O Si O O O Si O Si Si O Si Si O O Si O O Si O Si O O O O O O O Si Si O O O O Si O O O O O O Si O O Si O Hf O O O O Hf Hf O O Hf O O Hf O O Hf O Hf O O O O O Hf O Hf O O O O O O O Hf O O O Hf Hf Hf O O Hf O Hf Hf O O O Hf Hf Hf O O O O O O Hf Hf Hf O O Hf O O O O O O Hf O O O O Al O O Ba Al O O Al O O Al Ba Al O Al", "tags": "0001011101010110011000000001011011100000001011011100110001011111101111011222212112112211212122221211222212212112211212122211112221121112111112121111111111111111111", "positions_angstrom": [[1.98, 3.914, 8.055], [7.871, 2.614, 8.173], [5.545, 5.747, 6.677], [5.075, 7.694, 10.351], [4.013, 0.08, 6.097], [3.456, 10.13, 12.185], [5.599, 5.044, 10.574], [2.197, 5.002, 11.169], [9.98, 6.447, 5.296], [8.495, 7.126, 14.296], [4.756, 4.007, 8.445], [6.331, 1.025, 12.407], [0.583, 4.335, 8.785], [6.655, 9.603, 10.453], [4.684, 6.42, 11.172], [0.914, 9.46, 9.035], [7.845, 2.907, 6.558], [9.456, 1.769, 12.309], [1.977, 0.056, 9.637], [8.814, 4.104, 6.037], [8.344, 1.584, 5.723], [6.611, 7.559, 8.354], [1.002, 4.284, 5.642], [5.262, 9.753, 6.713], [1.362, 9.98, 6.521], [8.335, 0.04, 6.245], [10.143, 5.045, 6.136], [10.053, 0.739, 11.222], [5.351, 8.254, 6.09], [9.8, 2.314, 13.774], [1.036, 1.039, 10.562], [2.798, 0.661, 8.349], [7.092, 4.645, 12.753], [6.371, 9.919, 12.063], [3.201, 0.734, 15.348], [9.176, 7.733, 5.934], [5.084, 4.227, 6.875], [10.095, 8.07, 7.231], [2.203, 3.553, 6.467], [0.196, 9.522, 7.586], [6.27, 3.27, 6.308], [4.989, 9.603, 8.3], [5.091, 2.041, 12.189], [9.394, 0.018, 7.5], [8.952, 1.008, 10.052], [4.638, 3.745, 9.991], [2.123, 1.965, 6.162], [5.637, 4.824, 13.5], [7.442, 9.259, 13.043], [5.322, 2.447, 10.603], [6.756, 10.362, 6.584], [8.835, 9.25, 5.316], [4.956, 6.145, 12.726], [4.867, 9.383, 12.442], [10.26, 2.956, 8.958], [2.582, 0.539, 6.75], [6.294, 7.138, 6.807], [2.316, 9.631, 13.193], [7.734, 7.048, 6.126], [8.036, 6.225, 10.808], [8.044, 3.55, 10.519], [7.377, 4.868, 11.169], [6.794, 2.311, 17.632], [3.118, 6.294, 10.824], [3.019, 9.85, 10.638], [10.331, 5.324, 7.738], [3.165, 3.79, 10.657], [0.867, 5.051, 10.221], [8.772, 2.524, 9.476], [3.7, 1.234, 12.343], [3.7, 4.014, 6.059], [5.879, 8.666, 9.342], [6.121, 8.136, 15.586], [1.899, 7.33, 22.177], [5.397, 0.647, 23.704], [0.149, 0.96, 21.878], [5.396, 3.454, 23.642], [0.874, 5.205, 19.111], [8.9, 2.08, 22.172], [4.548, 6.681, 16.096], [3.867, 10.476, 19.511], [1.897, 0.647, 23.7], [1.151, 5.098, 17.014], [6.81, 9.773, 18.49], [5.4, 8.707, 23.651], [5.4, 7.331, 22.181], [5.738, 2.002, 19.943], [2.12, 7.517, 19.968], [3.65, 9.996, 23.276], [8.876, 1.032, 17.665], [0.151, 9.998, 23.274], [8.832, 1.944, 15.001], [3.648, 0.962, 21.884], [8.899, 5.895, 23.702], [5.394, 5.894, 23.704], [7.153, 8.739, 21.699], [2.599, 1.103, 18.538], [0.149, 6.214, 21.882], [9.98, 10.108, 16.976], [5.364, 7.196, 20.084], [1.897, 5.894, 23.698], [3.648, 6.214, 21.882], [1.895, 3.454, 23.637], [7.148, 6.215, 21.889], [10.067, 3.855, 13.594], [3.642, 3.484, 21.687], [0.146, 4.743, 23.267], [2.561, 9.325, 17.716], [0.148, 8.734, 21.696], [8.953, 1.967, 20.07], [10.247, 3.505, 19.558], [3.645, 4.744, 23.268], [5.398, 2.08, 22.175], [10.384, 3.437, 17.467], [1.156, 1.007, 16.929], [7.15, 9.997, 23.28], [3.774, 2.581, 18.005], [1.898, 2.079, 22.168], [8.915, 6.5, 16.119], [1.902, 8.705, 23.646], [8.898, 3.456, 23.641], [0.144, 3.485, 21.684], [2.57, 9.421, 15.776], [8.522, 2.896, 16.742], [0.152, 7.425, 19.346], [8.558, 4.532, 19.219], [7.147, 3.488, 21.689], [7.149, 0.965, 21.89], [8.9, 8.706, 23.654], [0.58, 9.44, 15.179], [10.33, 9.232, 18.625], [7.147, 4.745, 23.273], [7.349, 0.992, 19.225], [3.839, 8.555, 19.38], [8.237, 4.706, 16.08], [8.904, 0.648, 23.701], [7.163, 5.943, 19.454], [1.565, 2.205, 19.832], [10.47, 6.814, 17.422], [4.888, 7.906, 17.692], [5.75, 4.683, 18.738], [3.658, 8.738, 21.694], [8.854, 7.111, 20.087], [8.9, 7.333, 22.182], [5.475, 5.19, 15.031], [1.797, 5.076, 12.698], [0.367, 5.819, 15.249], [10.256, 9.883, 12.126], [5.422, 2.98, 18.496], [3.341, 7.764, 15.089], [4.951, 3.376, 13.103], [3.398, 4.999, 19.64], [1.87, 1.853, 15.505], [3.024, 5.706, 17.059], [8.418, 8.991, 16.159], [6.643, 8.488, 17.324], [7.499, 6.928, 17.684], [0.721, 1.429, 14.092], [7.52, 8.542, 14.628], [9.805, 7.161, 12.16], [0.727, 10.189, 13.587], [1.79, 3.611, 15.413], [1.002, 4.596, 14.164]]}, "structure_after_r2SCAN": {"cell_angstrom": [10.5, 10.5, 29.0], "elements": "O O O O O Si O Si O O O O Si O Si O Si O Si O O O O Si O Si Si Si O Si O O O Si O Si Si O Si Si O O Si O O Si O Si O O O O O O O Si Si O O O O Si O O O O O O Si O O Si O Hf O O O O Hf Hf O O Hf O O Hf O O Hf O Hf O O O O O Hf O Hf O O O O O O O Hf O O O Hf Hf Hf O O Hf O Hf Hf O O O Hf Hf Hf O O O O O O Hf Hf Hf O O Hf O O O O O O Hf O O O O Al O O Ba Al O O Al O O Al Ba Al O Al", "tags": "0001011101010110011000000001011011100000001011011100110001011111101111011222212112112211212122221211222212212112211212122211112221121112111112121111111111111111111", "positions_angstrom": [[1.98, 3.914, 8.055], [7.871, 2.614, 8.173], [5.545, 5.747, 6.677], [5.183, 7.73, 10.387], [4.013, 0.08, 6.097], [3.593, 10.132, 12.122], [5.724, 5.059, 10.498], [2.33, 5.015, 11.074], [9.98, 6.447, 5.296], [8.929, 7.219, 14.167], [4.756, 4.007, 8.445], [6.488, 1.026, 12.367], [0.583, 4.335, 8.785], [6.751, 9.642, 10.384], [4.773, 6.403, 11.099], [0.914, 9.46, 9.035], [7.845, 2.907, 6.558], [9.544, 1.774, 12.362], [1.999, 0.048, 9.645], [8.814, 4.104, 6.037], [8.344, 1.584, 5.723], [6.611, 7.559, 8.354], [1.002, 4.284, 5.642], [5.262, 9.753, 6.713], [1.362, 9.98, 6.521], [8.335, 0.04, 6.245], [10.143, 5.045, 6.136], [10.125, 0.765, 11.262], [5.351, 8.254, 6.09], [10.062, 2.374, 13.775], [1.092, 1.066, 10.546], [2.798, 0.661, 8.349], [7.228, 4.772, 12.676], [6.517, 9.926, 12.02], [3.528, 0.749, 15.124], [9.176, 7.733, 5.934], [5.084, 4.227, 6.875], [10.095, 8.07, 7.231], [2.203, 3.553, 6.467], [0.196, 9.522, 7.586], [6.27, 3.27, 6.308], [4.989, 9.603, 8.3], [5.246, 2.028, 12.141], [9.394, 0.018, 7.5], [9.007, 1.006, 10.088], [4.75, 3.737, 9.992], [2.123, 1.965, 6.162], [5.778, 4.834, 13.432], [7.608, 9.245, 12.952], [5.467, 2.442, 10.549], [6.756, 10.362, 6.584], [8.835, 9.25, 5.316], [4.975, 6.083, 12.646], [5.009, 9.404, 12.378], [10.26, 2.956, 8.958], [2.582, 0.539, 6.75], [6.294, 7.138, 6.807], [2.475, 9.597, 13.121], [7.734, 7.048, 6.126], [8.21, 6.222, 10.647], [8.1, 3.541, 10.515], [7.5, 4.919, 11.092], [7.225, 2.223, 17.558], [3.257, 6.252, 10.574], [3.078, 9.829, 10.592], [10.331, 5.324, 7.738], [3.278, 3.758, 10.662], [0.943, 5.038, 10.203], [8.786, 2.5, 9.482], [3.84, 1.237, 12.226], [3.7, 4.014, 6.059], [5.923, 8.695, 9.338], [6.516, 8.078, 15.506], [2.458, 7.229, 22.075], [5.955, 0.546, 23.602], [0.707, 0.859, 21.776], [5.954, 3.353, 23.54], [1.314, 5.177, 19.022], [9.458, 1.979, 22.07], [4.89, 6.741, 16.034], [4.346, 10.436, 19.43], [2.455, 0.546, 23.598], [1.553, 5.095, 16.926], [7.301, 9.724, 18.424], [5.959, 8.606, 23.548], [5.958, 7.23, 22.079], [6.22, 1.925, 19.869], [2.659, 7.457, 19.847], [4.208, 9.894, 23.174], [9.349, 1.085, 17.632], [0.709, 9.896, 23.172], [9.185, 2.117, 15.07], [4.207, 0.86, 21.782], [9.458, 5.794, 23.6], [5.953, 5.792, 23.602], [7.711, 8.638, 21.597], [3.084, 1.004, 18.405], [0.707, 6.112, 21.78], [10.338, 10.112, 16.942], [5.93, 7.089, 19.971], [2.456, 5.792, 23.596], [4.207, 6.113, 21.78], [2.454, 3.353, 23.535], [7.707, 6.114, 21.787], [10.436, 3.869, 13.407], [4.201, 3.382, 21.585], [0.705, 4.642, 23.164], [3.061, 9.35, 17.606], [0.707, 8.633, 21.594], [9.49, 1.917, 19.99], [10.812, 3.395, 19.459], [4.203, 4.643, 23.166], [5.956, 1.978, 22.073], [10.969, 3.354, 17.366], [1.593, 0.908, 16.788], [7.708, 9.896, 23.178], [4.247, 2.485, 17.884], [2.456, 1.978, 22.066], [9.367, 6.565, 16.008], [2.46, 8.604, 23.544], [9.456, 3.354, 23.539], [0.702, 3.384, 21.582], [2.867, 9.482, 15.674], [8.935, 3.083, 16.89], [0.669, 7.392, 19.274], [8.999, 4.305, 18.802], [7.705, 3.387, 21.587], [7.707, 0.864, 21.788], [9.459, 8.605, 23.552], [0.841, 9.42, 15.134], [10.774, 9.196, 18.552], [7.705, 4.644, 23.171], [7.843, 0.94, 19.169], [4.368, 8.513, 19.337], [8.698, 4.778, 15.939], [9.462, 0.547, 23.599], [7.656, 5.844, 19.332], [2.056, 2.144, 19.688], [10.915, 6.814, 17.341], [5.353, 7.878, 17.638], [6.217, 4.584, 18.657], [4.216, 8.636, 21.592], [9.404, 6.894, 19.977], [9.458, 7.232, 22.08], [5.705, 5.199, 14.955], [2.031, 5.241, 12.6], [0.745, 5.842, 15.158], [10.391, 9.896, 12.121], [5.874, 2.879, 18.419], [3.692, 7.834, 15.031], [5.139, 3.368, 13.036], [3.869, 4.919, 19.544], [2.202, 1.863, 15.377], [3.42, 5.701, 16.988], [8.758, 8.992, 16.093], [7.098, 8.446, 17.252], [7.954, 6.891, 17.61], [0.969, 1.43, 14.01], [7.869, 8.555, 14.538], [10.054, 7.152, 12.0], [0.909, 10.184, 13.561], [2.164, 3.617, 15.241], [1.322, 4.628, 14.064]]}, "run_times": ["melt and quench of 2 cells with the learned potential PET-MAD, 64 runs (163 atoms): 2,420 to 5,878 s each on 4 vCPUs (AMD EPYC, Intel Xeon).", "r²SCAN relaxation, 127 runs (163 atoms): 106 to 1,000 s each on 16 vCPUs (AMD EPYC, Intel Xeon).", "HSE06 single point, 4 runs (163 atoms): 404 to 1,352 s each on 16 vCPUs (AMD EPYC, Intel Xeon)."]}